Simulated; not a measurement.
{"formula": "Sm3CuSiS7", "space_group": "P6_3", "property": "large polarons", "method": {"name": "r²SCAN, by Fröhlich's model and Feynman's solution of it, from the band masses, the Born charges and the vibrations at Γ", "program": "our DFT code", "known_error": "In our tests on six simple semiconductors and halides, the electrons' coupling lay within 20% of the value that follows from measurements in five (listed by Devreese, arXiv:cond-mat/0004497) and was half of it in CuCl (whose measured phonon we took from memory), and holes, edges of d or f bands and compounds of Pb, Bi or Po weren't tested; none of those tests used our PAW files with 4f in the core."}, "notes": ["With 4f held in the core, the band edges are those of the other electrons, and the real crystal may have a 4f level between them.", "Masses are in electron masses, at the polar phonons' energy from each band edge, and α is the Fröhlich coupling. The model leaves out short-range forces, which can trap a carrier whatever its α.", "Here k is in the reciprocal vectors of the cell that is given.", "The remaining notes are on the crystal's structure and ground state.", "Sm is calculated as trivalent, with its 4f electrons held in the core, so their moment and levels are left out. Its PAW file is pslibrary's, regenerated with an added f projector that was set by agreement with VASP.", "Sm's empty 4f level may really lie below the conduction band, and narrow the gap.", "r²SCAN puts Cu's and Ag's filled d levels too high, so such a compound's gap is typically 0.6 to 1.1 eV too narrow, and can close."], "values": {"electron_frohlich_coupling": 1.43, "electron_polaron_binding_meV": 46, "electron_polaron_mass_m_e": 0.97, "hole_frohlich_coupling": 2.0, "hole_polaron_binding_meV": 64, "hole_polaron_mass_m_e": 1.9, "mean_longitudinal_polar_phonon_meV": 31}, "structure": {"cell": {"a": 10.063, "c": 5.738}, "sites": [["Sm", "6c", 0.1257, 0.357, 0], ["Cu", "2a", 0, 0, 0.47], ["Si", "2b", "1/3", "2/3", 0.5881], ["S", "2b", "1/3", "2/3", 0.2222], ["S", "6c", 0.0892, 0.253, 0.4813], ["S", "6c", 0.1106, 0.5866, 0.7327]], "relaxed_in": "r²SCAN", "starting_structure": "a calculated one from the Materials Project"}, "ground_state": {"method": "r²SCAN", "program": "our DFT code", "energy_above_hull_meV_per_atom": 0, "magnetic_order_without_4f_moments": "none"}, "notes_on_the_results": {"notes": ["ε∞ is 6.85 and ε₀ is 14.7, and 1/ε∞ − 1/ε₀, as a mean over directions, is 0.0779. The longitudinal polar modes that screen most lie between 19 and 64 meV. One mean stands for them only roughly.", "Electrons, at K: the conductivity mass is 0.74, and α uses ⟨√m⟩² = 0.75. Summed over the polar modes, α is 1.43, and with a mean phonon of 32 meV the length √(ħ/2mω) is 12.7 Å. The polaron is bound by 46.0 meV, and its mass is 0.97.", "Holes, at a point near k = (0, 0, 0.29): the conductivity mass is 1.3, and α uses ⟨√m⟩² = 1.4. Summed over the polar modes, α is 2.00, and with a mean phonon of 31 meV the length √(ħ/2mω) is 9.4 Å. The polaron is bound by 64.0 meV, and its mass is 1.9. With the band's anisotropy, the coupling is taken to add to the polaron's mass as α = 2.22 would in a round band. By direction and band, the masses run from about 0.91 to 3.6 or more, so one mass stands for them only roughly."]}, "run_times": {"this_property": ["Our DFT code, r²SCAN DFPT Γ-point phonons, permittivity and Born charges with their ground state (24 atoms, 45 k-points, 288-point k-mesh for the field's response in a reduced basis): 40 min on 16 vCPUs (Intel Xeon).", "Our DFT code, r²SCAN single point with band energies, 2 runs (24 atoms, 36 k-points): 16 s (bands at 71 k-points) and 52 s (bands at 63 k-points) on 16 vCPUs.", "Our DFT code, r²SCAN single point with band energies (24 atoms, 36 k-points, bands at 1 k-point): 27 s on 4 vCPUs (Intel Xeon).", "Together these used 11 vCPU-hours."]}}